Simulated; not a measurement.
{"formula": "CrPuO3", "space_group": "Pnma", "property": "effective masses", "method": {"name": "r²SCAN+U without spin–orbit coupling or phonons, as the bare bands' conductivity masses, averaged over each edge's carriers at 300 K", "program": "The DFT code and BoltzTraP2 26.3.1"}, "notes": ["A carrier's mass is the harmonic mean over directions.", "The distance to the next band is the least at one k-point, among the states within 0.1 eV of the edge.", "A density-of-states mass is that of one band with both spins which would hold as many carriers.", "The moments are held in their order, which a real crystal may have lost at 300 K. Another order, even of nearly the same energy, can halve or double a heavy mass.", "These masses can depend strongly on the U, and with the same U two codes differed by a quarter in one of our tests. Real carriers in such a crystal may hop as small polarons, which are left out.", "In reality an actinide's 5f bands are much changed by spin–orbit coupling and by correlation, which are left out, so the figures for any edge that is made of them are only a rough guide.", "The remaining notes are on the crystal's structure and ground state.", "A partly filled 5f shell has several states in r²SCAN, and a calculation can end in one that is up to 0.1 eV per atom above the lowest, with another gap and another ranking of the magnetic orders.", "r²SCAN puts the filled 5f levels of plutonium too high and the empty ones too low, so the real gap may be much wider than r²SCAN's, as it was by 1.5 to 2 eV in our tests of three dioxides.", "r²SCAN+U can choose the wrong magnetic order, or give one to a crystal that really has none."], "caution": "Some of these results are doubtful; see the notes after them.", "structure": {"cell": {"a": 5.468, "b": 7.697, "c": 5.447}, "sites": [["Cr", "4a", 0, 0, 0], ["Pu", "4c", 0.0332, 0.25, 0.497], ["O", "4c", 0.4845, 0.25, 0.5715], ["O", "8d", 0.2013, 0.535, 0.7013]], "relaxed_in": "r²SCAN+U (U = 1 eV on Cr)", "starting_structure": "a calculated one from the Open Quantum Materials Database"}, "values": {"electron_mass_mₑ": 3.3, "electron_masses_by_direction_mₑ": {"along c": 3.0, "along a": 3.4, "along b": 3.4}, "electron_density_of_states_mass_mₑ": 1.7, "effective_density_of_conduction_states_at_300_K_per_cm3": 5.7e+19, "conduction_bottom_at": "Γ", "distance_to_the_next_conduction_band_of_its_spin_eV": 0.15, "distance_to_the_conduction_bottom_of_the_other_spin_eV": 0.54, "hole_mass_mₑ": 6.3, "hole_masses_by_direction_mₑ": {"along a": 3.2, "along c": 7.8, "along b": 24}, "hole_density_of_states_mass_mₑ": 4.8, "effective_density_of_valence_states_at_300_K_per_cm3": 2.6e+20, "valence_top_at": "Γ", "distance_to_the_next_valence_band_of_its_spin_eV": 0.0, "distance_to_the_valence_top_of_the_other_spin_eV": 2.06}, "ground_state": {"method": "r²SCAN+U", "program": "dft", "energy_above_hull_meV_per_atom": 0, "magnetic_order": "ferrimagnetic", "kind_of_order_is_decided_in_this_method": false}, "notes_on_the_results": {"notes": ["The gap of these bands, 0.36 eV, is well under HSE06's, 2.60, so their edges may be other states than the real ones, or have other shapes.", "The real crystal may be a metal, without these band edges.", "The remaining notes are on the crystal's structure and ground state.", "The lowest calculated mixture of competing phases rests on the fitted energy of Cr, with which that metal's compounds are usually off by 0.1 eV for each of its atoms, and seldom by over 0.3. Alloys and other metal-rich compounds of Cr are left out in r²SCAN+U, and one of them might lower the mixture.", "The ground state's moments on plutonium are the spins alone, without the orbital moments that spin–orbit coupling brings. The real moments on plutonium, and their order, may be quite different, or they may vanish.", "The magnetic order is undecided, since the lowest states are too close to rank with confidence.", "The gap depends on the order: in r²SCAN+U and on the same k-points, another state, with opposed spins and no net moment, has a gap that is 0.30 eV wider."], "on_the_method": {"known_error": "We have no test on magnets or on bands as narrow as its electrons' and holes', whose masses depend strongly on the functional and the U, and whose real carriers often hop as small polarons."}}, "run_times": {"this_property": ["r²SCAN+U single point with band energies, 6 runs (20 atoms, 200 k-points, spin-polarised): from 59 s (bands at 39 k-points) to 2.1 min (bands at 320 k-points) on 16 vCPUs (AMD EPYC), summing to 9.1 min.", "BoltzTraP2, band interpolation and Boltzmann transport (20 atoms, 13 bands, 370 irreducible k-points): 10 s on 4 vCPUs (AMD EPYC).", "Together these used 2.4 vCPU-hours."]}}